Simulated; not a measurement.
{"formula": "CaMgF4", "space_group": "C2/c", "property": "band gap under pressure", "method": {"name": "r²SCAN, from cells of slightly less and more volume with the shape and atoms relaxed, at 0 K", "program": "dft", "known_error": "In our tests of r²SCAN on nine mostly stiff crystals without moments, the gap's dE/d ln V was on average 1.0 eV from the measured one and its dE/dP 7 meV per GPa, though a soft crystal's error per GPa can be many times that."}, "notes": ["The remaining notes are on the crystal's structure and ground state.", "The gap of a halide in r²SCAN is typically 25 to 35% too narrow, by our tests."], "caution": "The crystal's structure or ground state is in some doubt; see the notes after the results.", "structure": {"cell": {"a": 6.907, "b": 10.84, "c": 5.081, "beta": 129.5}, "sites": [["Ca", "4e", 0, 0.1375, 0.25], ["Mg", "4e", 0, 0.5882, 0.25], ["F", "8f", 0.1494, 0.2907, 0.6493], ["F", "8f", 0.238, 0.4711, 0.2339]], "relaxed_in": "r²SCAN", "starting_structure": "a calculated one from the Alexandria database"}, "values": {"gap_slope_with_pressure_meV_per_GPa": 61.1, "gap_slope_with_log_volume_eV": -5.16, "least_direct_gap_slope_with_log_volume_eV": -5.25, "hydrostatic_bulk_modulus_GPa": 84.4}, "ground_state": {"method": "r²SCAN", "program": "dft", "energy_above_hull_meV_per_atom": 36, "band_gap_eV": 7.9, "magnetic_order": "none"}, "notes_on_the_results": {"notes": ["With 2% less and more volume (steps of 0.02 in ln V), and the shape and atoms relaxed, the pressure changes by +1.76 and −1.61 GPa, which is a bulk modulus of 84.4 GPa. Each 1% of volume changes a by 0.31%, b by 0.43% and c by 0.25%, and the angles too.", "The r²SCAN gap changes by +104 meV when squeezed and by −102 meV when stretched, so dE/d ln V is −5.16 eV and dE/dP is 61.1 meV per GPa.", "The least direct gap changes by +106 meV when squeezed and by −104 meV when stretched, so its dE/d ln V is −5.25 eV and its dE/dP is 62.2 meV per GPa.", "The remaining notes are on the crystal's structure and ground state.", "Learned potentials relaxed some other structures of this formula and put them higher, and DFT didn't calculate them, so one may still be lower."]}, "run_times": {"this_property": ["r²SCAN relaxation in a fixed cell, 7 runs (12 atoms, 288 k-points): from 9 s (2 steps) to 14 s (4 steps) on 16 vCPUs (AMD EPYC), summing to 79 s.", "r²SCAN single point with band energies, 3 runs (12 atoms, 75 k-points): from 11 s (bands at 64 k-points) to 13 s (bands at 78 k-points) on 4 vCPUs (AMD EPYC), summing to 35 s.", "Together these used 23 vCPU-minutes."]}}